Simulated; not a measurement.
{"formula": "Bi4As2S3", "space_group": "P-3m1", "property": "lattice thermal conductivity", "of": {"temperature_K": 600}, "method": {"name": "the phonons' Boltzmann equation with three-phonon, four-phonon and isotope scattering, and wave-like tunnelling between branches, on forces from r²SCAN+rVV10", "program": "The DFT code, phono3py 4.13 and FourPhonon 1.3, with our own scripts for the force constants", "known_error": "In our tests near 300 K, some in PBEsol, crystals that were too anharmonic for this method or had imaginary modes came out at 0.3 to 4 times the measured value."}, "notes": ["The crystal is taken as perfectly ordered, and any mixing of its elements on one kind of site, as in a solid solution, would usually lower the conductivity, and greatly if their masses differ widely.", "An element's sites are numbered in the order in which the structure lists them.", "Wavevectors q are in the reciprocal axes of the conventional cell.", "The vibrations are calculated without spin–orbit coupling, which can shift them with such heavy atoms.", "The remaining notes are on the crystal's structure and ground state.", "Without spin–orbit coupling, the gap in r²SCAN+rVV10 of a compound of Pb, Bi or Po can be far wider than the real one, as it is in PbTe and Bi₂Te₃.", "With spin–orbit coupling a gap in r²SCAN+rVV10 is usually too narrow, so it needn't be nearer the real one than the gap without."], "caution": "Some of these results are doubtful; see the notes after them.", "structure": {"cell": {"a": 4.109, "c": 16.239}, "sites": [["Bi", "2c", 0, 0, 0.3339], ["Bi", "2d", "1/3", "2/3", 0.1126], ["As", "2d", "1/3", "2/3", 0.7887], ["S", "1a", 0, 0, 0], ["S", "2d", "1/3", "2/3", 0.4179]], "relaxed_in": "r²SCAN+rVV10", "starting_structure": "a calculated one from the Alexandria database"}, "values": {"conductivity_W_per_m_K": null}, "ground_state": {"method": "r²SCAN+rVV10", "program": "dft", "energy_above_hull_meV_per_atom": 60, "magnetic_order": "none"}, "notes_on_the_results": {"notes": ["The conductivity isn't settled, since at 600 K the calculated widths of its phonons are on average 13.4% of their frequencies, and we trust this perturbation theory only up to 8%. The fitted force constants give no imaginary phonon.", "Much of the heat would pass by tunnelling between modes, which this method overestimates in a crystal of weakly bound layers, chains or molecules. The solution itself came to 0.75 W/(m K), as a mean over directions. That and the figures below may be far off, and count as no values. In our tests, crystals that were too anharmonic mostly came out at 0.4 to 0.9 times their measured conductivities, but CuI at 4 times. The force constants were fitted to the forces in 100 randomly displaced supercells, with Born charges found by perturbation theory with r²SCAN.", "By direction, the solution came to 0.90 W/(m K) in the plane of a and b, and 0.45 along c. The lowest isn't settled, since much of it is tunnelling between modes, which this method overestimates across weakly bound layers or chains.", "The heat capacity is 1.56 MJ/(m³ K). In displacements as large as classical thermal motion's, the cubic forces are 28% of the harmonic ones. The strongest bonds set that figure, which says little of a loosely held atom. Over all the modes, most of which carry little heat, the phonons' widths are on average 13.4% of their frequencies. Four-phonon collisions make 20% of the scattering of those that carry the heat.", "Half of the heat is carried by phonons below 36 cm⁻¹, and nine tenths below 124, in a spectrum that reaches 249. Half is carried by free paths of over 3.2 nm, in modes that hold 2.1% of the heat capacity. Half is carried by phonons that are faster than 1.4 km/s, and half by those that live longer than 2.5 ps. These medians follow whichever modes still carry the heat, so more scattering can raise them.", "By frequency, in steps of 20 cm⁻¹ from zero, the shares of the heat are 20, 35, 19, 9, 4, 3, 3 and 4%, with 3% above 160. By branch, counted from the lowest at each wavevector, the first 6 carry 19, 12, 11, 19, 6 and 4%, and the other 21 together 29%.", "These are the 8 modes with the largest shares of the heat on this mesh of 1,125 wavevectors, each with its number of equivalent wavevectors, its frequency, speed and lifetime, and their joint share: branch 4 at q = (1/15, 0, 0), ×6, 23 cm⁻¹, 3.5 km/s, 11 ps, 6.5%; branch 3 at q = (0, 0, 1/5), ×2, 12 cm⁻¹, 2.6 km/s, 72 ps, 4.9%; branch 4 at q = (1/15, 0, 1/5), ×6, 23 cm⁻¹, 2.9 km/s, 14 ps, 4.5%; branch 1 at q = (1/15, 0, 0), ×6, 10 cm⁻¹, 2.0 km/s, 20 ps, 3.9%; branch 1 at q = (0, 1/15, 1/5), ×6, 10 cm⁻¹, 1.4 km/s, 33 ps, 2.3%; branch 1 at q = (1/15, 0, 1/5), ×6, 13 cm⁻¹, 1.8 km/s, 14 ps, 1.6%; branch 1 at q = (1/15, 1/15, 1/5), ×12, 16 cm⁻¹, 1.5 km/s, 8.1 ps, 1.1%; branch 5 at q = (0, 1/15, 1/5), ×6, 30 cm⁻¹, 3.0 km/s, 2.6 ps, 0.9%. The modes nearest Γ also stand for the longer waves that the mesh misses, so their shares, and those of the lowest frequencies, depend on the mesh. The four-phonon rates are sampled at random, so the lifetime and share of a mode that is scattered mostly that way can be far off.", "It would be 15% higher without four-phonon scattering, the same with one isotope of each element, and 1% lower by relaxation times, which treat every collision as resisting the flow. Tunnelling between modes gives 47% of it, or 0.35 W/(m K), which is left out of the shares of the heat above. Our own correction for the longest sound waves, which phono3py's mesh samples poorly, gives 6% of the conductivity. In grains of 100 nm, whose walls scatter every phonon, it is 0.70 W/(m K), or 93% as much. Of the heat in those grains, tunnelling aside, half is carried below 41 cm⁻¹ and nine tenths below 136, and the lowest three branches carry 39%. Tunnelling isn't calculated again for the mean values without four-phonon scattering, with one isotope of each element and in grains, but is held at 0.35 W/(m K).", "By the fitted force constants, the lowest optical mode at Γ is 20 cm⁻¹, moving the atoms mostly perpendicular to c, with 92% of its kinetic energy on Bi (69% on Bi1 and 24% on Bi2); and the lowest mode of the waves that double the cell, at A, is 11 cm⁻¹, moving the atoms mostly perpendicular to c, with 91% of its kinetic energy on Bi (54% on Bi1 and 37% on Bi2). Under 40 cm⁻¹ the fit can be off by tens of cm⁻¹, and can hide a weak instability.", "At 600 K its phonons are strongly damped. Heat then also shifts their frequencies, which is left out, and can change the value by a third or more.", "Its harmonic spectrum, by frozen waves, leaves it unsettled whether any mode is imaginary. The lowest came out at 9i cm⁻¹ at Γ.", "The remaining notes are on the crystal's structure and ground state.", "The crystal's relaxation moved far from the starting structure."]}, "run_times": {"this_property": ["Drawing of randomly displaced supercells: 1 s on 4 vCPUs (AMD EPYC).", "r²SCAN+rVV10 single point, 84 runs: from 8 s (36 atoms, 6 k-points) to 39 s (45 atoms, 24 k-points) on 16 vCPUs (AMD EPYC), summing to 18 min.", "r²SCAN+rVV10 single point, 20 runs: from 18 s (27 atoms, 8 k-points) to 23 s (27 atoms, 9 k-points) on 4 vCPUs (AMD EPYC), summing to 6.8 min.", "r²SCAN DFPT permittivity and Born charges with their ground state (9 atoms, 144 k-points, 972-point k-mesh for the density and further k-points of its own for the field's response): 2.9 min on 16 vCPUs (AMD EPYC).", "phono3py and FourPhonon, phonon Boltzmann transport with three-phonon scattering and randomly sampled four-phonon processes, after a fit of force constants to given forces (9 atoms, 1,125 three-phonon q-points): 2.9 min on 16 vCPUs (Intel Xeon).", "Together these used 6.7 vCPU-hours."]}}